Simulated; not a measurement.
{"formula": "Rh8Pt2Al", "space_group": "C2/m", "property": "orbital make-up of the electronic states", "method": {"name": "r²SCAN, with Löwdin's projections of the states", "program": "our DFT code", "known_error": "In our tests on 61 crystals, our DFT code and VASP agreed within 0.05 eV on a centre and 1 point on a share nine times in ten, but another choice of orbitals often changes a share by 10 to 60% of itself, and typically moves a centre by 0.1 eV, or by 0.3 for an early metal's d and 0.7 for a metal's p."}, "notes": ["Our DFT code projects the states on free atoms' orbitals, made orthogonal by Löwdin's method, and our own script averages over energy, so counts and shares are approximate.", "A shell's centre is the mean energy of the middle 80% of its filled states, over all its element's atoms, and its marks are the means around their 10% and 90% points. Its count includes its share of the bonds, so a formally empty shell has one too.", "Energies are from the Fermi level, and states are counted down to −12 eV, or −17 for Al 3p. A shell may have gaps between its marks, so its centre is a mean and needn't be a level. Weight in a distant band can pull a mark far out, and the centre too.", "Densities of states are of both spins, and are converged to about 5%, except beside narrow peaks and in dips. Those at the Fermi level are averaged over about 0.1 eV, so beside a steep edge they take in its tail.", "The rest of the states lies in shells that aren't named, such as most elements' outer s, or in no orbital, as between the atoms. Most metals' empty p shells aren't projected on, so their neighbours' counts and shares take in part of that weight.", "These states are calculated without spin–orbit coupling, which would split Pt 5d."], "values": {"filled_shells": {"Rh 4d": {"electrons_per_atom": 8.2, "centre_eV": -2.92, "lower_mark_eV": -5.5, "upper_mark_eV": -0.6}, "Pt 5d": {"electrons_per_atom": 8.8, "centre_eV": -3.85, "lower_mark_eV": -6.0, "upper_mark_eV": -1.0}, "Al 3p": {"electrons_per_atom": 2.1, "centre_eV": -4.08, "lower_mark_eV": -6.2, "upper_mark_eV": -1.4}}, "states_at_the_fermi_level_per_eV_per_atom": 1.14, "mean_states_per_eV_per_atom_in_ranges_from_the_fermi_level": {"−1.5 to 0 eV": 1.27, "−0.3 to 0 eV": 1.15, "0 to 0.3 eV": 1.16, "0 to 1.5 eV": 0.8}, "shares_at_the_fermi_level_percent": {"Rh 4d": 79, "Pt 5d": 14, "Al 3p": 1, "the rest": 5}, "states_at_the_fermi_level_per_eV_per_atom_of_its_element": {"Rh 4d": 1.25, "Pt 5d": 0.9, "Al 3p": 0.12}}, "structure": {"cell": {"a": 13.774, "b": 3.83, "c": 6.039, "beta": 105.18}, "sites": [["Rh", "4i", 0.0885, 0, 0.4497], ["Rh", "4i", 0.179, 0, 0.9124], ["Rh", "4i", 0.3657, 0, 0.8212], ["Rh", "4i", 0.4567, 0, 0.2705], ["Pt", "4i", 0.2751, 0, 0.361], ["Al", "2a", 0, 0, 0]], "relaxed_in": "r²SCAN", "starting_structure": "a calculated one from the Alexandria database"}, "ground_state": {"method": "r²SCAN", "program": "our DFT code", "energy_above_hull_meV_per_atom": 40, "magnetic_order": "none"}, "notes_on_the_results": {"notes": ["Within 1.5 eV of the Fermi level the density of states, per eV and atom and averaged over about 0.1 eV, is highest (1.40) at −1.10 eV. Within 1.5 eV of the Fermi level it is lowest (0.24) at the upper end of that range."]}, "run_times": {"this_property": ["Our DFT code, r²SCAN single point with density of states (11 atoms, 600 k-points, 3,564-point k-mesh for the density of states): 68 s on 16 vCPUs (AMD EPYC)."]}}